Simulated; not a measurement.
{"title": "Selective deposition: binding and first reactions of InCp [(cyclopentadienyl)indium] on amorphous SiO₂ with 4.1 OH per nm²", "notation": "A star marks what is bound to the surface. Cp is cyclopentadienyl.", "series": [{"series": "Selective deposition: InCp [(cyclopentadienyl)indium] on each surface", "what_changes": "the surface"}, {"series": "Selective deposition: each precursor on amorphous SiO₂ with 4.1 OH per nm²", "what_changes": "the precursor"}], "method": {"slab": "The slab was cut from a glass that the learned potential PET-MAD-S 1.6 quenched from the melt, and that r²SCAN+rVV10 relaxed to zero stress. Its lower part is held, and the cut bonds there are capped with H or OH. That potential chose which silanols to condense, and annealed the top, and r²SCAN+rVV10 then chose among several forms. For this record DFT relaxed all but the 34 held atoms of the slab's 101 (Si₂₉H₁₂O₆₀), in a periodic cell of 12.05 by 12.04 Å at 91° (1.45 nm²) that is 30 Å high.", "dft": "Plane-wave PAW DFT, with a cutoff of 540 eV (around which the plane waves fade out), the Γ point alone, Gaussian smearing of 0.01 eV and a dipole correction. Each gas is one molecule in a box, at the same cutoff. Structures were converged on r²SCAN+rVV10's own forces, to 0.03 eV/Å unless a doubt says otherwise, by our optimiser, in which a learned potential only chooses the next point. Each energy is then a single point with a search for lower electronic states, magnetic ones included. The values in HSE06-D3(BJ), optB88-vdW, rev-vdW-DF2 and ωB97M-V are such single points on r²SCAN+rVV10's structures, and not those methods' own minima or saddles.", "search_for_poses": "Poses of the whole molecule were proposed by the learned potential PET-MAD-S 1.6.0 and another learned potential, from 240 starts and by brief heating. DFT relaxed 7 of the lowest. The bound state is the lowest that stayed whole, of those and of the reactions' own starts, and a lower one may exist.", "search_for_reactions": "The sorts of reaction were chosen by rule, from the molecule's groups and the face's sites. Each was searched with the potential PET-MAD (PET-MAD-S 1.6, learned from r²SCAN without spin), with D3(BJ) added, from many docked starts at a few sites of each kind and from the lowest poses, by climbing from half-made bonds and by driving them. A second search with a learned potential proposed further paths. DFT followed the likeliest paths of the likeliest sorts, going by their tops and by how firmly their products are held. A product is its own path's, and a lower one may lie at another site. A saddle has a negative curvature in DFT, and was followed down on both sides. No barrier was searched for between the gas, the bound state and a path's own start. A lower path, or another reaction altogether, may exist.", "warnings": "The optimiser's points go through the program's interface for dynamics, which can warn of a trajectory's energy whenever the search jumps to an unrelated structure. A real change of electronic state at a given structure shows against its single point, and is then listed as a doubt.", "states": "All of these are r²SCAN+rVV10's, unless a key names another method. An atom's number is its place in the cell, and a bonded neighbour is any atom within about 1.3 times the sum of the covalent radii, which at a saddle can be a mere contact. Energies count from the surface before the step, with any arriving gas far away. An imaginary wavenumber is from DFT's curvature along a direction that the optimiser's model gave, so its size is a lower limit. A slab's gap and edges are those of the whole thin slab at its k-points, surface states and underside included, so they aren't the material's own. Where a molecule has no bound empty level, its LUMO is a state of its box. The dipole is the whole cell's, and is positive where its positive end is on top. Lists of vibrations hold the other atoms still, and so can give a smaller imaginary one. Positions are those of the molecule and the atoms that hold it, with the vacuum along +z."}, "known_errors": ["This method's transition states missed our check against measurements: r²SCAN+rVV10 put 18 of 19, mostly of small molecules on silicon and metals, lower against the gas than experiments do, and was off by 0.38 eV on average (76% of their mean size, or 3.7 decades in a rate at 250 °C), and rev-vdW-DF2 by 0.30 eV (59%). A second check judged r²SCAN+rVV10's mean errors by pass marks that we fixed beforehand. Its measurements are mostly of small molecules, and its desorptions mostly of weakly bound ones, near 200 K. The 55 free-energy barriers to desorption from metals were 22% off, mostly too high, which passes, but is no better than guessing one value for all (rev-vdW-DF2 was 30% off, mostly too low, and misses). Without Au and Ag r²SCAN+rVV10's error is 32%, which would miss. The 31 on bare oxides and graphite were 18% off, which passes (rev-vdW-DF2 was 29% off, and misses). The 20 prefactors of desorption were 1.5 decades off, mostly too high, which only just passes, but is no better than guessing one value for all. The 16 free-energy barriers to a first reaction on metals were 26% off, mostly too low, which misses (rev-vdW-DF2 was 26% off, mostly too low, and misses). The 14 free-energy barriers to a layer's decomposition on metals were 51% off, mostly too high, which misses, and is no better than guessing one value for all (rev-vdW-DF2 was 50% off, and misses). The worst was four times too high, in a perfect layer that left its fragments no free site, and 3 more layers gave no value. The 10 chances that a precursor reacts at a collision were 4.2 decades off, too high in 8, which misses, and is no better than guessing one value for all (rev-vdW-DF2 was 4.0 decades off, too high in 8, and misses). About half of those references are our estimates from the dose that saturates a face, whereas the calculation is for its best site. The 12 chances that H₂ or CH₄ reacts at a collision with a metal were 1.6 decades off, too high in 12, which passes (rev-vdW-DF2 was 1.0 decades off, too high in 10, and passes). The 43 full layers' densities were 27% off, which misses. On metals the outcome was right for 42 of 43 molecules that react on heating, and 18 of 27 that leave whole, which misses. Another 5 of its slowest cases hadn't ended. No rate was checked for a precursor of Mo, Ru or Hf, on a native oxide, or for any precursor on a layer.", "In r²SCAN+rVV10, 39 bound states moved by 0.02 eV on average (1% of the binding), and by 0.2 eV at most. The tops of 34 fastest reactions moved by 0.11 eV (11% of the barrier): four were lower by 0.1 to 0.5 eV, and three were higher, the worst by 0.8 and 1.2 eV. Once a slower reaction's top fell by 0.5 eV, which made it the fastest. Both searches share their potentials and their rules for sites, so they can miss the same path.", "Outside the rates, energies are electronic ones, extrapolated to no smearing, with no zero-point, thermal or entropy terms and no spin–orbit coupling. They hold for this slab and coverage, and the slab's size wasn't varied for this case.", "The face is one ideal slab, without steps, defects or impurities other than any that its description names, and it carries one such molecule in each cell.", "These are calculated steps on ideal slabs, and no forecast of whether or where a film grows, even where the methods agree. A rule that we built on such steps called 22 of 50 published cases of selective deposition rightly (44%), where always saying “no selectivity” gets 25.", "The SiO₂ slab isn't in its lowest form. The values here count from the slab as it was prepared, unless they say otherwise."], "doubts": ["This is one patch of 1.5 nm² of one glass, whose sites differ from each other and from other patches'. It has strained small rings, and hollows about 5 Å deep."], "binding": {"reference": "The binding counts from another form of the surface, 0.02 eV below the prepared one in r²SCAN+rVV10, which was met in this search, so that the surface's own rearrangement isn't taken for binding. “The surface alone” below is that form, whose levels and dipole can differ from the prepared one's.", "value": {"quantity": "adsorption energy, which is negative where it binds. With its sign turned it's the barrier to desorption, if none lies in the way of adsorption", "eV": {"r²SCAN+rVV10": -0.85, "HSE06-D3(BJ)": -0.94, "optB88-vdW": -1.02, "rev-vdW-DF2": -0.8, "ωB97M-V": -0.89}, "agreement": "The slab's 5 methods with dispersion agree on the sign, and span 0.22 eV, or 26% of r²SCAN+rVV10's value."}, "relaxed_poses_above_the_lowest_in_r²SCAN+rVV10_eV": "0.00, 0.03, 0.03, 0.03, 0.04, 0.08, 0.13. These are the relaxations' own energies, before any search for a lower magnetic state.", "shortest_distances_Å": {"its C to the face's H": 2.05}, "states": {"the surface alone": {"bonded_neighbours_Å": {"H99": "O98 0.96"}, "bader_charges_e": {"H99": 0.62}, "gap_eV": {"r²SCAN+rVV10": 6.19, "HSE06-D3(BJ)": 7.32}, "band_edges_from_the_vacuum_eV": {"r²SCAN+rVV10": {"highest_filled": -7.92, "lowest_empty": -1.73}, "HSE06-D3(BJ)": {"highest_filled": -8.86, "lowest_empty": -1.55}}, "dipole_e_Å": -0.35}, "the free molecule": {"bonded_neighbours_Å": {"In102": "C103 2.61, C104 2.61, C107 2.61, C105 2.61, C106 2.61", "C103": "H108 1.08, C104 1.42, C107 1.42, In102 2.61", "C104": "H109 1.08, C103 1.42, C105 1.42, In102 2.61"}, "bader_charges_e": {"In102": 0.52, "C103": -0.13, "C104": -0.13}, "homo_lumo_gap_eV": {"r²SCAN+rVV10": 4.89, "HSE06-D3(BJ)": 5.29}}, "the bound molecule": {"bonded_neighbours_Å": {"H99": "O98 0.98", "In102": "C105 2.63, C106 2.64, C104 2.65, C107 2.65, C103 2.66", "C103": "H108 1.08, C107 1.42, C104 1.42, In102 2.66", "C104": "H109 1.08, C105 1.42, C103 1.42, In102 2.65"}, "bader_charges_e": {"H99": 0.63, "In102": 0.62, "C103": -0.15, "C104": -0.19, "sum over the atoms from the gas": 0.09}, "gap_eV": {"r²SCAN+rVV10": 4.34, "HSE06-D3(BJ)": 4.93}, "dipole_e_Å": -0.37}}, "vibrations": {"method": "r²SCAN+rVV10, harmonic, with imaginary wavenumbers written as negative", "moving_atoms": "C5H5In", "zero_point_energy_less_the_reactants_eV": 0.02, "wavenumbers_per_cm": [3233, 3221, 3213, 3201, 3198, 1455, 1452, 1371, 1368, 1278, 1136, 1076, 1071, 1024, 1021, 903, 891, 858, 855, 808, 790, 789, 617, 614, 235, 219, 214, 73, 60, 53, 46, 24, 17]}, "positions_Å": "O98 7.34 2.80 16.16; H99 6.45 3.01 16.52; In102 2.50 5.03 16.51; C103 4.15 2.95 16.37; C104 4.75 3.87 17.28; C105 5.13 5.02 16.54; C106 4.78 4.82 15.19; C107 4.17 3.54 15.08; H108 3.77 1.97 16.61; H109 4.87 3.72 18.34; H110 5.63 5.90 16.94; H111 4.95 5.51 14.38; H112 3.80 3.08 14.17"}, "reactions": [{"sort": "exchange of its C₅H₅ with the face's O–H", "equation": "O–H* + InCp → O–In* + CpH", "reacting_bonds": {"where_the_path's_search_began": "at an OH bonded to one Si, with that group's own hydrogen, from a start that also touches an OH bonded to one Si", "bonds_to_form": ["H95–C104", "In102–O94"], "bonds_to_break": ["O94–H95"], "pairs_that_the_search_drew_together": ["In102–O96"], "bonds_free_to_break_or_stay": ["In102–C103", "In102–C104", "In102–C105", "In102–C106", "In102–C107"]}, "outcome": "One saddle was found on the path.", "reference": "Its energies count from the prepared surface, unlike the binding's. A barrier from the bound molecule, and the rates, take each state from its own form of the surface, and the plain difference of the two states' energies is 0.02 eV larger.", "values": [{"quantity": "barrier, from the bound molecule to the highest saddle", "eV": {"r²SCAN+rVV10": 0.84, "HSE06-D3(BJ)": 0.89, "optB88-vdW": 0.82, "rev-vdW-DF2": 0.82, "ωB97M-V": 1.04}, "agreement": "The slab's 5 methods with dispersion span 0.22 eV, or 26% of r²SCAN+rVV10's value."}, {"quantity": "energy of the highest saddle, from the reactants apart", "eV": {"r²SCAN+rVV10": 0.0, "HSE06-D3(BJ)": -0.05, "optB88-vdW": -0.19, "rev-vdW-DF2": 0.03, "ωB97M-V": 0.15}, "agreement": "The slab's 5 methods with dispersion disagree on the sign, and span 0.34 eV."}, {"quantity": "reaction energy with all the products on the surface, from the reactants apart", "eV": {"r²SCAN+rVV10": -0.59, "HSE06-D3(BJ)": -0.71, "optB88-vdW": -0.84, "rev-vdW-DF2": -0.55, "ωB97M-V": -0.69}, "agreement": "The slab's 5 methods with dispersion agree on the sign, and span 0.29 eV, or 49% of r²SCAN+rVV10's value."}, {"quantity": "reaction energy with the by-product in the gas, from the reactants apart", "eV": {"r²SCAN+rVV10": 0.05, "HSE06-D3(BJ)": -0.11, "optB88-vdW": -0.17, "rev-vdW-DF2": -0.01, "ωB97M-V": -0.08}, "agreement": "The slab's 5 methods with dispersion disagree on the sign, and span 0.22 eV, about a value near zero."}, {"quantity": "desorption energy of the by-product, which includes the surface's relaxation afterwards, with no barrier searched for", "eV": {"r²SCAN+rVV10": 0.64, "HSE06-D3(BJ)": 0.6, "optB88-vdW": 0.67, "rev-vdW-DF2": 0.55, "ωB97M-V": 0.61}, "agreement": "The slab's 5 methods with dispersion agree on the sign, and span 0.12 eV, or 19% of r²SCAN+rVV10's value."}], "notes": ["HSE06-D3(BJ)'s values are less sure, since the program warned of the saddle (dispersion reference change)."], "states": [{"state": "the path's start", "is": "a minimum", "energy_eV": -0.46, "lengths_Å": {"H95–C104": 2.24, "In102–O94": 3.39, "O94–H95": 0.97, "In102–O96": 5.39, "In102–C103": 2.66, "In102–C104": 2.7, "In102–C105": 2.66, "In102–C106": 2.59, "In102–C107": 2.59}, "bonded_neighbours_Å": {"O94": "H95 0.97, Si72 1.62", "H95": "O94 0.97", "O96": "H97 0.97, Si72 1.63", "In102": "C106 2.59, C107 2.59, C103 2.66, C105 2.66, C104 2.70", "C103": "H108 1.08, C107 1.41, C104 1.42, In102 2.66", "C104": "H109 1.08, C105 1.42, C103 1.42, In102 2.70", "C105": "H110 1.08, C106 1.41, C104 1.42, In102 2.66", "C106": "H111 1.08, C105 1.41, C107 1.42, In102 2.59", "C107": "H112 1.08, C103 1.41, C106 1.42, In102 2.59"}, "bader_charges_e": {"O94": -1.48, "H95": 0.62, "O96": -1.46, "In102": 0.59, "C103": -0.13, "C104": -0.17, "C105": -0.12, "C106": -0.14, "C107": -0.14, "sum over the atoms from the gas": 0.09}, "gap_eV": {"r²SCAN+rVV10": 3.89, "HSE06-D3(BJ)": 4.43}, "dipole_e_Å": -0.74}, {"state": "the saddle", "is": "a saddle", "energy_eV": 0.0, "lengths_Å": {"H95–C104": 1.42, "In102–O94": 2.41, "O94–H95": 1.21, "In102–O96": 4.6, "In102–C103": 3.22, "In102–C104": 3.46, "In102–C105": 3.19, "In102–C106": 2.68, "In102–C107": 2.7}, "angles_deg": {"O94–H95–C104": 168, "In102–C104–H95": 50, "H95–O94–In102": 93, "C103–In102–O94": 64, "C104–In102–O94": 49, "C105–In102–O94": 63, "C106–In102–O94": 88, "C107–In102–O94": 88}, "imaginary_wavenumber_per_cm": 928, "bonded_neighbours_Å": {"O94": "H95 1.21, Si72 1.61, In102 2.41", "H95": "O94 1.21", "O96": "H97 0.97, Si72 1.64", "In102": "O94 2.41, C106 2.68, C107 2.70", "C103": "H108 1.08, C107 1.39, C104 1.44", "C104": "H109 1.08, C103 1.44, C105 1.44", "C105": "H110 1.08, C106 1.39, C104 1.44", "C106": "H111 1.08, C105 1.39, C107 1.44, In102 2.68", "C107": "H112 1.08, C103 1.39, C106 1.44, In102 2.70"}, "bader_charges_e": {"O94": -1.5, "H95": 0.48, "O96": -1.46, "In102": 0.72, "C103": -0.07, "C104": -0.2, "C105": -0.06, "C106": -0.15, "C107": -0.15}, "gap_eV": {"r²SCAN+rVV10": 3.7, "HSE06-D3(BJ)": 4.25}, "dipole_e_Å": -0.68}, {"state": "the path's end", "is": "a minimum", "energy_eV": -0.59, "lengths_Å": {"H95–C104": 1.1, "In102–O94": 2.19, "O94–H95": 2.3, "In102–O96": 4.43, "In102–C103": 3.38, "In102–C104": 3.64, "In102–C105": 3.36, "In102–C106": 2.97, "In102–C107": 2.98}, "bonded_neighbours_Å": {"O94": "Si72 1.58, In102 2.19", "H95": "C104 1.10", "O96": "H97 0.97, Si72 1.65", "In102": "O94 2.19", "C103": "H108 1.08, C107 1.35, C104 1.49", "C104": "H109 1.10, H95 1.10, C103 1.49, C105 1.49", "C105": "H110 1.08, C106 1.35, C104 1.49", "C106": "H111 1.08, C105 1.35, C107 1.47", "C107": "H112 1.08, C103 1.35, C106 1.47"}, "bader_charges_e": {"O94": -1.55, "H95": 0.09, "O96": -1.46, "In102": 0.78, "C103": -0.05, "C104": 0.0, "C105": -0.05, "C106": -0.09, "C107": -0.1}, "gap_eV": {"r²SCAN+rVV10": 4.04, "HSE06-D3(BJ)": 4.82}, "dipole_e_Å": -0.36}, {"state": "the surface after the step", "is": "a minimum", "lengths_Å": {"In102–O94": 2.13, "In102–O96": 4.38}, "bonded_neighbours_Å": {"O94": "Si72 1.59, In102 2.13", "O96": "H97 0.97, Si72 1.64", "In102": "O94 2.13"}, "bader_charges_e": {"O94": -1.54, "O96": -1.46, "In102": 0.82}, "gap_eV": {"r²SCAN+rVV10": 4.69, "HSE06-D3(BJ)": 5.3}, "band_edges_from_the_vacuum_eV": {"r²SCAN+rVV10": {"highest_filled": -7.18, "lowest_empty": -2.49}, "HSE06-D3(BJ)": {"highest_filled": -7.52, "lowest_empty": -2.22}}, "dipole_e_Å": -0.63}, {"state": "the leaving gas", "is": "a molecule of C₅H₆", "lengths_Å": {"H95–C104": 1.1}, "bonded_neighbours_Å": {"H95": "C104 1.10", "C103": "H108 1.08, C107 1.35, C104 1.50", "C104": "H109 1.10, H95 1.10, C105 1.50, C103 1.50", "C105": "H110 1.08, C106 1.35, C104 1.50", "C106": "H111 1.08, C105 1.35, C107 1.46", "C107": "H112 1.08, C103 1.35, C106 1.46"}, "bader_charges_e": {"H95": 0.03, "C103": -0.05, "C104": 0.02, "C105": -0.05, "C106": -0.04, "C107": -0.04}, "homo_lumo_gap_eV": {"r²SCAN+rVV10": 4.15, "HSE06-D3(BJ)": 5.0}}], "vibrations_at_its_top": {"method": "r²SCAN+rVV10, harmonic, with imaginary wavenumbers written as negative", "moving_atoms": "C5H6InO", "zero_point_energy_less_the_reactants_eV": -0.13, "wavenumbers_per_cm": [3227, 3213, 3199, 3184, 3166, 1488, 1479, 1406, 1363, 1310, 1282, 1131, 1087, 1077, 1041, 1021, 1006, 941, 900, 871, 849, 847, 816, 762, 753, 658, 606, 419, 288, 234, 198, 149, 95, 59, 55, 50, 29, 21, -912]}, "positions_Å": {"the saddle": "Si72 8.57 5.68 14.53; O94 7.36 5.58 15.59; H95 7.19 6.25 16.58; O96 9.39 4.27 14.49; H97 9.37 3.88 13.60; In102 5.01 5.55 15.04; C103 5.97 7.94 16.97; C104 6.70 6.96 17.70; C105 5.75 5.96 18.12; C106 4.52 6.28 17.57; C107 4.65 7.52 16.85; H108 6.38 8.84 16.53; H109 7.64 7.15 18.20; H110 5.98 5.09 18.71; H111 3.60 5.73 17.72; H112 3.85 8.06 16.37", "the surface after the step": "Si72 8.55 5.67 14.55; O94 7.35 5.58 15.59; O96 9.39 4.26 14.49; H97 9.39 3.90 13.60; In102 5.27 5.64 15.10"}}], "rates": {"about": "Rates are by transition-state theory, from each named method's energies on r²SCAN+rVV10's structures, with a value for each temperature. The spread is the range of the methods' logarithms. rev-vdW-DF2 and optB88-vdW are close kin, so their agreement shows little. Gases are ideal, with their translation, rigid rotation, symmetry number and spin. Calculated vibrations are r²SCAN+rVV10's harmonic ones, of the whole molecule and of the surface's light atoms that it engages. A small imaginary one counts as real, and any under 50 cm⁻¹ is raised to that. Every site is taken to cover 0.2 nm², to match the calculated one, to ignore its neighbours and to trap each molecule that strikes it while it's empty. Desorption follows from that by detailed balance. “At once” marks a constant over kT/h, about 10¹³ s⁻¹, where this theory fails and no spread is given. A reaction's rate is how fast an unreacted site is converted for good, if that were its only reaction. A product can fall back until its by-product leaves, or until a further step uses it up, which is assumed to take a second. Only the time that a site spends unreacted is counted, so a rate can exceed that step's. The rate includes the wait for a molecule, so it can't exceed the collisions, and methods that all reach that limit may still differ on the barrier. Tunnelling, other conformers and a weakly bound molecule's free gliding are left out, so the spread isn't the whole error. These are single steps on an ideal face, and not rates of growth.", "celsius": [150, 250, 350, 450], "gas_pressure_Pa": 10, "log10_collisions_with_a_site_per_second": [4.3, 4.2, 4.2, 4.2], "the_whole_molecule": {"vibrations": "calculated", "entropy_of_adsorption_J_per_mol_K_at_250_C_and_1_bar": -152, "desorption": {"log10_prefactor_per_second_at_250_C": 15.9, "arrhenius_activation_energy_eV_at_250_C": {"r²SCAN+rVV10": 0.73, "rev-vdW-DF2": 0.68, "optB88-vdW": 0.9, "HSE06-D3(BJ)": 0.82, "ωB97M-V": 0.78}, "log10_rate_constant_per_second": {"r²SCAN+rVV10": [7.2, 8.9, 10.0, 10.8], "rev-vdW-DF2": [7.8, 9.4, 10.4, 11.1], "optB88-vdW": [5.2, 7.3, 8.6, 9.6], "HSE06-D3(BJ)": [6.1, 8.0, 9.3, 10.1], "ωB97M-V": [6.7, 8.5, 9.7, 10.5], "spread": [2.6, 2.1, 1.8, 1.5]}}, "log10_share_of_sites_taken_if_it_did_not_react": {"r²SCAN+rVV10": [-2.9, -4.6, -5.8, -6.6], "rev-vdW-DF2": [-3.5, -5.1, -6.2, -7.0], "optB88-vdW": [-0.9, -3.0, -4.4, -5.4], "HSE06-D3(BJ)": [-1.8, -3.8, -5.1, -6.0], "ωB97M-V": [-2.4, -4.2, -5.5, -6.3], "spread": [2.6, 2.1, 1.8, 1.6]}}, "reactions": [{"equation": "O–H* + InCp → O–In* + CpH", "vibrations": "calculated", "over_its_transition_state_from_the_bound_molecule": {"log10_prefactor_per_second_at_250_C": 12.9, "arrhenius_activation_energy_eV_at_250_C": {"r²SCAN+rVV10": 0.71, "rev-vdW-DF2": 0.69, "optB88-vdW": 0.69, "HSE06-D3(BJ)": 0.75, "ωB97M-V": 0.9}, "log10_rate_constant_per_second": {"r²SCAN+rVV10": [4.5, 6.1, 7.2, 8.0], "rev-vdW-DF2": [4.7, 6.3, 7.4, 8.1], "optB88-vdW": [4.7, 6.3, 7.4, 8.1], "HSE06-D3(BJ)": [3.9, 5.7, 6.8, 7.7], "ωB97M-V": [2.2, 4.2, 5.6, 6.6], "spread": [2.5, 2.1, 1.8, 1.5]}}, "log10_reverse_rate_constant_per_second": {"r²SCAN+rVV10": [6.8, 7.8, 8.5, 9.0], "rev-vdW-DF2": [6.8, 7.9, 8.6, 9.1], "optB88-vdW": [6.0, 7.2, 8.0, 8.6], "HSE06-D3(BJ)": [5.9, 7.1, 7.9, 8.5], "ωB97M-V": [3.7, 5.3, 6.5, 7.3], "spread": [3.1, 2.6, 2.1, 1.8]}, "desorption_of_its_by_product": {"log10_prefactor_per_second_at_250_C": 15.8, "arrhenius_activation_energy_eV_at_250_C": {"r²SCAN+rVV10": 0.53, "rev-vdW-DF2": 0.43, "optB88-vdW": 0.55, "HSE06-D3(BJ)": 0.48, "ωB97M-V": 0.5}, "log10_rate_constant_per_second": {"r²SCAN+rVV10": [9.5, 10.7, 11.5, 12.1], "rev-vdW-DF2": [10.6, 11.7, 12.3, 12.8], "optB88-vdW": [9.2, 10.5, 11.3, 11.9], "HSE06-D3(BJ)": [10.1, 11.2, 11.9, 12.4], "ωB97M-V": [9.9, 11.0, 11.8, 12.3], "spread": [1.4, 1.2, 1.0, 0.9]}}, "log10_chance_that_a_colliding_molecule_reacts_before_it_leaves": {"r²SCAN+rVV10": [-2.7, -2.8, -2.8, -2.8], "rev-vdW-DF2": [-3.1, -3.1, -3.1, -3.0], "optB88-vdW": [-0.6, -1.0, -1.3, -1.5], "HSE06-D3(BJ)": [-2.2, -2.3, -2.4, -2.5], "ωB97M-V": [-4.5, -4.3, -4.0, -3.9], "spread": [3.9, 3.3, 2.7, 2.4]}, "log10_rate_per_site_per_second": {"r²SCAN+rVV10": [1.6, 1.5, 1.4, 1.4], "rev-vdW-DF2": [1.2, 1.2, 1.1, 1.2], "optB88-vdW": [3.7, 3.2, 2.9, 2.7], "HSE06-D3(BJ)": [2.1, 1.9, 1.8, 1.7], "ωB97M-V": [-0.2, 0.0, 0.2, 0.3], "spread": [3.9, 3.2, 2.7, 2.4]}}]}, "run_times": ["placing of the adsorbate's starts, by geometry alone: 3 s on 4 vCPUs (Intel Xeon).", "relaxations with a learned potential, and not DFT, 2 runs (112 atoms): 3 to 53 s each on one shared H100.", "anneals by molecular dynamics, and relaxations with a learned potential, and not DFT, 2 runs (101 to 112 atoms): 33 to 63 s each on one shared H100.", "search for poses with the learned potential PET-MAD-S 1.6.0 and D3 (112 atoms): 1,226 s on 16 vCPUs (Intel Xeon).", "r²SCAN+rVV10 relaxation, with the learned potential PET-MAD choosing the steps, 12 runs (101 to 112 atoms): 36 to 232 s each on 16 vCPUs (AMD EPYC, Intel Xeon).", "r²SCAN+rVV10 single point, with a search for lower electronic states, 9 runs (101 to 112 atoms): 43 to 151 s each on 16 vCPUs (AMD EPYC, Intel Xeon).", "r²SCAN+rVV10 relaxation of a molecule in the DFT code, with the learned potential PET-MAD choosing the steps, 2 runs (11 atoms): 26 to 48 s each on 8 vCPUs (AMD EPYC, Intel Xeon).", "r²SCAN+rVV10 single point of a molecule in the DFT code, with a search for lower electronic states, 2 runs (11 atoms): 34 to 42 s each on 8 vCPUs (AMD EPYC).", "search for the step's paths with the learned potential PET-MAD and D3(BJ) (112 atoms): 3,082 s on 16 vCPUs (Intel Xeon).", "first guesses at the step's saddles with the learned potential PET-MAD and D3(BJ) (112 atoms): 315 s on 16 vCPUs (Intel Xeon).", "searches for saddles and their ends with a learned potential, and not DFT, 3 runs (112 atoms): 41 to 234 s each on one shared H100.", "turning groups about their bonds, with no energies: 3 s on 4 vCPUs (AMD EPYC).", "checks of the proposed structures with the learned potential PET-MAD and D3(BJ) (112 atoms): 228 s on 8 vCPUs (Intel Xeon).", "r²SCAN+rVV10 search for saddles and their ends in the DFT code, with the learned potential PET-MAD choosing the steps (112 atoms): 2,396 s on 32 vCPUs (Intel Xeon).", "rev-vdW-DF2 single point of a molecule in the DFT code, with a search for lower electronic states, 2 runs (11 atoms): 19 to 32 s each on 8 vCPUs (AMD EPYC).", "optB88-vdW single point of a molecule in the DFT code, with a search for lower electronic states, 2 runs (11 atoms): 21 to 33 s each on 8 vCPUs (AMD EPYC).", "HSE06-D3(BJ) single point of a molecule in the DFT code, with a search for lower electronic states, 2 runs (11 atoms): 33 to 39 s each on 8 vCPUs (AMD EPYC).", "ωB97M-V single point of a molecule in the DFT code, with a search for lower electronic states, 2 runs (11 atoms): 58 to 68 s each on 8 vCPUs (AMD EPYC).", "rev-vdW-DF2 single point, with a search for lower electronic states, 3 runs (101 to 112 atoms): 30 to 146 s each on 16 vCPUs (AMD EPYC, Intel Xeon).", "optB88-vdW single point, with a search for lower electronic states, 3 runs (101 to 112 atoms): 28 to 45 s each on 16 vCPUs (AMD EPYC).", "HSE06-D3(BJ) single point, with a search for lower electronic states (101 atoms): 16 s on one H200.", "ωB97M-V single point, with a search for lower electronic states (101 atoms): 32 s on one H200.", "rev-vdW-DF2 single points on 4 structures in the DFT code, with a search for lower electronic states (112 atoms): 184 s on 16 vCPUs (AMD EPYC).", "optB88-vdW single points on 4 structures in the DFT code, with a search for lower electronic states (112 atoms): 199 s on 16 vCPUs (AMD EPYC).", "HSE06-D3(BJ) single points on 4 structures in the DFT code, with a search for lower electronic states (112 atoms): 663 s on 16 vCPUs (AMD EPYC).", "ωB97M-V single points on 4 structures in the DFT code, with a search for lower electronic states (112 atoms): 2,116 s on 16 vCPUs (AMD EPYC).", "r²SCAN+rVV10 force constants by finite differences in the DFT code, 5 runs (101 to 112 atoms): 116 to 1,498 s each on 16 vCPUs (AMD EPYC, Intel Xeon).", "r²SCAN+rVV10 force constants by finite differences in the DFT code, 2 runs (11 atoms): 473 to 579 s each on 8 vCPUs (Intel Xeon).", "HSE06-D3(BJ) single point, with a search for lower electronic states, 2 runs (101 to 112 atoms): 172 to 419 s each on 16 vCPUs (AMD EPYC, Intel Xeon).", "ωB97M-V single point, with a search for lower electronic states, 2 runs (101 to 112 atoms): 540 to 640 s each on 16 vCPUs (AMD EPYC)."]}